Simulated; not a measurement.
{"property": "adsorption energy", "adsorbate": "N", "adsorbate_name": "nitrogen atom", "adsorbate_formula": "N", "surface": "bare Nb(110)", "series": ["Adsorption of single atoms on bare Nb(110), changing the element", "Adsorption of NHx on bare Nb(110), changing the number of H", "Adsorption of N on the close-packed faces of bare metals, changing the metal"], "definition": "The energy of the slab with one adsorbate, less those of the relaxed clean slab and the free adsorbate, so that a negative one means binding. It has no zero-point, thermal or spin–orbit term.", "method": "Plane-wave PAW DFT, with a dipole correction and Gaussian smearing of 0.2 eV, extrapolated to none. r²SCAN+rVV10 relaxed the slabs at a cutoff of 570 eV with a Γ-centred 3×3 mesh. rev-vdW-DF2, vdW-DF2 and RPBE each relaxed the lowest structure and its references again, with no search of its own (so a looser form may be lower in it) and with the slab scaled to its own lattice, at 510 eV (570 for vdW-DF2). The free adsorbate is in a box, at Γ with 0.01 eV of smearing. The DFT code's cutoffs are the middle of a smooth edge, and its single points have its search for lower electronic states. The slab's runs have no spin, and that with the adsorbate was tested for a magnetic state.", "slab": "The slab was cut from the bulk crystal, with 4 atomic layers. The lowest 2 are held at the bulk's places. Its cell has 64 Nb, and one adsorbate on one side, which is 0.81 per nm².", "search": "The learned potential PET-MAD with D3 and another learned potential proposed poses from 128 starts and 8 further moves. DFT took a few steps in 3 trials, and went on to relax 3. The search didn't look for reactions with the surface or for sites beneath it, which may lie lower. Starts were put in contact, so a barrier may lie between the gas and a structure here.", "known_errors": "Against 21 measured energies of atoms, CH₃, CO and NO on late transition metals, most at a higher coverage than ours, r²SCAN+rVV10 failed our check. It missed them by 0.55 eV on average (23% of their mean), always binding too strongly, and changes between like cases by 0.14 eV (38%). The other methods' errors in the energies were 20% in rev-vdW-DF2, 8% in vdW-DF2 and 8% in RPBE. For CO and NO alone r²SCAN+rVV10's error was 51%, and it put CO on another site on 4 of 5 metals where it is measured on top. Against the RPA on its own structures, on Cu, Ru, Mo and TiN, r²SCAN+rVV10 bound molecules more strongly by 0.42 eV on average (44%, in 38 cases), and atoms and radicals by 0.45 eV (12%, in 17). rev-vdW-DF2 did so by 21% and 13%. In 70 random cases, two searches that were at least as thorough as this one differed by over 0.05 eV in five (by up to 1.2 eV, or about 50%), and in a sixth only one of them found a minimum with the molecule whole. So a lower structure is missed in a few per cent or more. In 25 cases, 1.3 to 2 times the area moved the energy by 0.02 eV on average (1%), and 0.19 at most. On ten metallic faces two more held layers moved CO's and O's energies by 0.06 eV on average (2%), and by 0.13 at most.", "adsorption_energy_eV": {"r²SCAN+rVV10": -7.73, "rev-vdW-DF2": -7.77, "vdW-DF2": -7.36, "RPBE": -7.26}, "agreement": "The 4 functionals agree on the sign. They span 0.51 eV, or 7% of r²SCAN+rVV10's value.", "the_same_from_half_of_N2_eV": {"r²SCAN+rVV10": -2.93, "rev-vdW-DF2": -2.61, "vdW-DF2": -2.24, "RPBE": -2.2}, "in_r²SCAN+rVV10": {"geometry": {"about": "A bond here is a distance within 0.4 Å of the sum of two covalent radii, or 0.3 Å with H.", "binding": "It is bonded to 5 Nb of the surface.", "bonds_to_the_surface": {"adsorbate N to surface Nb": {"ang": [2.02, 2.02, 2.22, 2.22, 2.38], "bond_index_ICOBI": [0.75, 0.75, 0.47, 0.47, 0.29]}}, "height_of_its_lowest_N_over_the_outermost_Nb_ang": 0.2, "largest_move_in_the_slab_but_for_H_ang": {"Nb": 0.38}, "shortest_distance_to_its_periodic_images_ang": 11.41}, "parts_of_the_energy_eV": {"straining_the_slab": 0.59, "joining_the_two_in_those_shapes": -8.32}, "rVV10's_term_within_the_whole_eV": -0.13, "bader_charges_e": {"net_on_the_adsorbate's_atoms": -1.65, "at_its_closest_bonds_before_and_after": {"surface Nb": [-0.11, 0.36]}}, "work_function_clean_and_covered_eV": [4.67, 4.63], "d_band_centre_of_the_clean_site_from_the_fermi_level_eV": {"Nb": 0.98}, "moments_muB": {"free_adsorbate": 3.0, "clean_slab": 0.0, "slab_with_the_adsorbate": 0.0, "of_which_on_the_adsorbate_by_hirshfeld": 0.0}, "vibrations": {"about": "Harmonic and unscaled. The slab is fixed. Modes against the surface are rough, and those under 100 cm⁻¹ aren't listed.", "adsorbed_per_cm": [660, 417, 311], "change_of_zero_point_energy_on_adsorption_eV": 0.09}, "other_relaxed_structures": [{"binding": "It is bonded to 3 Nb of the surface, in a hollow with no atom of the next layer beneath it.", "closest_bonds": ["adsorbate N to surface Nb, 1.99 Å", "adsorbate N to surface Nb, 1.99 Å"], "energy_from_the_same_zero_eV": -7.28}], "structure": {"about": "In Å, from the slab's nearest atom, with z along the outward normal.", "cell_ang": [[11.411, 0.0, 0.0], [-3.804, 10.758, 0.0], [0.0, 0.0, 24.0]], "adsorbate": ["N 1.16 1.65 0.14"], "nearest_atoms_of_the_slab": ["Nb 0.00 0.00 0.00", "Nb 2.33 3.29 0.00", "Nb 2.97 0.37 -0.11", "Nb -0.64 2.92 -0.11", "Nb 1.16 1.65 -2.24", "Nb 4.01 1.66 -2.30", "Nb -1.69 1.63 -2.30", "Nb 0.23 4.34 -2.30", "Nb 2.10 -1.05 -2.30", "Nb -2.73 0.31 -0.06"]}}, "as_the_other_functionals_relaxed_it": {"rev-vdW-DF2": {"lattice_longer_by_percent": 0.0, "bond_from_its_N_to_Nb_ang": 2.02}, "vdW-DF2": {"lattice_longer_by_percent": 2.6, "bond_from_its_N_to_Nb_ang": 2.06}, "RPBE": {"lattice_longer_by_percent": 1.1, "bond_from_its_N_to_Nb_ang": 2.03}}, "orbital_levels_from_the_vacuum_eV": {"about": "An empty level within 1.2 eV of the vacuum is left out.", "r²SCAN+rVV10": {"free_adsorbate": {"highest_filled": -8.85, "lowest_empty": -3.11}}}, "runs_below": "They are those on the slab with its adsorbate, and any that ran out of memory. The references' had like inputs, and are left out with their warnings. The first steps were stopped after six on purpose, which the DFT code can call a failure.", "run_times": ["relaxations with a learned potential, and not DFT (65 atoms): 5 s on one shared H100.", "search for poses with the learned potential PET-MAD-S 1.6.0 and D3 (65 atoms): 260 s on 16 vCPUs (AMD EPYC).", "r²SCAN+rVV10 first steps from several poses in the DFT code (65 atoms): 875 s on 8 vCPUs (AMD EPYC).", "r²SCAN+rVV10 relaxation (65 atoms): 859 s on 8 vCPUs (Intel Xeon).", "r²SCAN+rVV10 forces at displaced structures, for vibrations, in the DFT code (65 atoms): 534 s on 8 vCPUs (AMD EPYC).", "r²SCAN+rVV10 single point (65 atoms): 1,033 s on 16 vCPUs (AMD EPYC).", "r²SCAN+rVV10 single point (65 atoms): 625 s on 8 vCPUs (Intel Xeon).", "rev-vdW-DF2 relaxation (65 atoms): 345 s on 8 vCPUs (Intel Xeon).", "rev-vdW-DF2 single point (65 atoms): 76 s on 8 vCPUs (AMD EPYC).", "vdW-DF2 relaxation (65 atoms): 260 s on 8 vCPUs (AMD EPYC).", "vdW-DF2 single point (65 atoms): 142 s on 8 vCPUs (Intel Xeon).", "RPBE relaxation (65 atoms): 201 s on 8 vCPUs (AMD EPYC).", "RPBE single point (65 atoms): 161 s on 8 vCPUs (Intel Xeon)."]}